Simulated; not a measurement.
{"formula": "PmAg2PuO6", "space_group": "R-3", "property": "magnetic ground state among collinear orders", "method": {"name": "r²SCAN", "program": "our DFT code", "known_error": "On compounds of Ce, Yb and the actinides in our tests, it told rightly whether a magnet has a net moment or is an antiferromagnet in 29 of 41, and gave moments to 30 of 43 that have no magnetic order."}, "notes": ["The moments are spins alone, and a site's is that within a sphere whose radius is about 0.4 of its atom's shortest bond.", "Pm is calculated as trivalent, with its 4f electrons held in the core, so their moment and levels are left out. Its PAW file is pslibrary's, regenerated with an added f projector that was set by agreement with VASP.", "A partly filled 5f shell has several states in r²SCAN, and a calculation can end in one that is up to 0.1 eV per atom above the lowest, with another gap and another ranking of the magnetic orders.", "The moments on plutonium are the spins alone, without the orbital moment, which opposes the spin and is usually as large or larger. The real moments on plutonium, and their order, may be quite different, or they may vanish.", "r²SCAN puts the filled 5f levels of plutonium too high and the empty ones too low, so the real gap may be much wider than r²SCAN's, as it was by 1.5 to 2 eV in our tests of three dioxides.", "The runs with spin–orbit coupling and without it were VASP's, in r²SCAN, since our DFT code can't add it with our PAW files that hold 4f electrons in the core."], "caution": "Some of these results are doubtful; see the notes after them.", "values": {"magnetic_order_without_4f_moments": "antiferromagnetic", "kind_of_order_is_decided_in_this_method": true, "net_moment_without_4f_moments_μB_per_formula_unit": 0.0, "site_moments_without_4f_moments_μB": {"Pu": [1.22, -1.22], "O": [0.06, -0.06]}, "list_of_orders": [{"order": "the ground state's order (spins opposed in 2/3 of the Pu–Pu pairs at 5.81 Å and 1/3 at 5.96 Å)", "energy_meV_per_magnetic_atom": -1.4}, {"order": "spins opposed in none of the Pu–Pu pairs at 5.81 Å and all at 5.96 Å", "energy_meV_per_magnetic_atom": -1.3}, {"order": "parallel spins", "energy_meV_per_magnetic_atom": 0}, {"order": "spins opposed in 2/3 of the Pu–Pu pairs at 5.81 Å and 2/3 at 5.96 Å", "energy_meV_per_magnetic_atom": 0.4}]}, "structure": {"cell": {"a": 5.814, "c": 14.773}, "sites": [["Ag", "6c", 0, 0, 0.2571], ["Pm", "3a", 0, 0, 0], ["Pu", "3b", 0, 0, 0.5], ["O", "18f", 0.0328, 0.4068, 0.2456]], "relaxed_in": "r²SCAN", "starting_structure": "a calculated one from the Alexandria database"}, "ground_state": {"method": "r²SCAN", "program": "our DFT code", "energy_above_hull_meV_per_atom": 101}, "notes_on_the_results": {"notes": ["By their coarse meshes of k-points, the list's energies can be several meV off.", "Spins are opposed in 2/3 of the Pu–Pu pairs at 5.81 Å and in 1/3 at 5.96 Å. The spins form alternating (101) layers, 4.8 Å apart.", "This is the lowest state found from five collinear starts. The list's distances and energies, per Pu, are from rougher runs with fewer k-points, on the structure relaxed from parallel spins. With the full k-points, and relaxed only where that promised a gain, this state lies 1.4 meV per Pu below parallel spins. Relaxing this order promised next to no gain, so its structure is the one to which the parallel start relaxed. The list leaves out the state without moments, which lies at +692.", "Its bands and formation energy have no values with spin–orbit coupling, since the run with it ended with other moments than the run without, which may or may not be the coupling's doing.", "The sizes of their spin moments in μB with the coupling, and in brackets without it, are: Pu 0.02 to 1.17 (1.21), net 0.49 (0.00) per formula unit."]}}